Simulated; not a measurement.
{"formula": "Rb5TlF6", "space_group": "C2/m", "property": "orbital make-up of the electronic states", "method": {"name": "r²SCAN, with Löwdin's projections of the states", "program": "our DFT code", "known_error": "In our tests on 61 crystals, our DFT code and VASP agreed within 0.05 eV on a centre and 1 point on a share nine times in ten, but another choice of orbitals often changes a share by 10 to 60% of itself, and typically moves a centre by 0.1 eV, or by 0.3 for an early metal's d and 0.7 for a metal's p."}, "notes": ["Our DFT code projects the states on free atoms' orbitals, made orthogonal by Löwdin's method, and our own script averages over energy, so counts and shares are approximate.", "A shell's centre is the mean energy of the middle 80% of its filled states, over all its element's atoms, and its marks are the means around their 10% and 90% points. Its count includes its share of the bonds, so a formally empty shell has one too.", "What a shell has below the lowest energy that is counted, as in the 2s bands of N, O and F, is left out, so its count can be short.", "Energies are from the valence-band top, and states are counted down to −12 eV, or −17 for Rb 4p and Tl 6s. A shell may have gaps between its marks, so its centre is a mean and needn't be a level. Weight in a distant band can pull a mark far out, and the centre too.", "The shares of the highest filled and the lowest empty state are means over any states that are degenerate with them. Those within 0.3 eV can differ, since a flatter band nearby can outweigh that state.", "The rest of the states lies in shells that aren't named, such as most elements' outer s, or in no orbital, as between the atoms. At the lowest empty state it is so large that the named shells are a poor description. Most metals' empty p shells aren't projected on, so their neighbours' counts and shares take in part of that weight.", "These states are calculated without spin–orbit coupling, which would split Rb 4p and Tl 6p.", "The remaining notes are on the crystal's structure and ground state.", "Without spin–orbit coupling, the gap in r²SCAN of a halide of Tl or Pb is typically about 10% too narrow.", "With spin–orbit coupling a gap in r²SCAN is usually too narrow, so it needn't be nearer the real one than the gap without."], "structure": {"cell": {"a": 6.886, "b": 11.927, "c": 6.884, "beta": 109.47}, "sites": [["Rb", "2a", 0, 0, 0], ["Rb", "4g", 0, 0.3342, 0], ["Rb", "4h", 0, 0.1669, 0.5], ["Tl", "2d", 0, 0.5, 0.5], ["F", "4i", 0.2516, 0, 0.7487], ["F", "8j", 0.249, 0.3343, 0.7498]], "relaxed_in": "r²SCAN", "starting_structure": "a calculated one from the Alexandria database"}, "values": {"filled_shells": {"Rb 4p": {"electrons_per_atom": 6.0, "centre_eV": -8.51, "lower_mark_eV": -8.8, "upper_mark_eV": -8.3}, "Tl 6s": {"electrons_per_atom": 1.8, "centre_eV": -2.47, "lower_mark_eV": -3.7, "upper_mark_eV": 0.0}, "Tl 6p": {"electrons_per_atom": 0.5, "centre_eV": -2.2, "lower_mark_eV": -7.0, "upper_mark_eV": -1.6}, "F 2p": {"electrons_per_atom": 5.8, "centre_eV": -1.58, "lower_mark_eV": -2.0, "upper_mark_eV": -1.2}}, "shares_within_0.3_eV_of_the_valence_band_top_percent": {"F 2p": 61, "Tl 6s": 34, "the rest": 5}, "shares_within_0.3_eV_of_the_conduction_band_bottom_percent": {"Tl 6p": 59, "F 2p": 7, "Tl 6s": 1, "the rest": 33}, "shares_of_the_highest_filled_state_percent": {"F 2p": 62, "Tl 6s": 35, "the rest": 3}, "shares_of_the_lowest_empty_state_percent": {"Tl 6p": 53, "F 2p": 5, "the rest": 41}}, "ground_state": {"method": "r²SCAN", "program": "our DFT code", "energy_above_hull_meV_per_atom": 8, "magnetic_order": "none"}, "notes_on_the_results": {"notes": ["The highest energy at which Rb 4p holds most of the states is −8.18 eV, and the next band begins 4.40 eV above that."]}, "run_times": {"this_property": ["Our DFT code, r²SCAN single point with density of states (12 atoms, 100 k-points, 900-point k-mesh for the density of states): 40 s on 16 vCPUs (Intel Xeon)."]}}